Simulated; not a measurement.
{"formula": "La2Tc2O7", "space_group": "Fd-3m", "property": "refractive index and optical absorption", "method": {"name": "r²SCAN by independent particles, moved to HSE06's gap, without excitons, local fields, phonons or spin–orbit coupling", "program": "dft", "known_error": "We have no test on magnets, and in our tests on 54 other crystals with direct gaps over 1.2 eV, it missed the refractive index measured below the gap by 3% on average."}, "notes": ["In a magnet one shift for all transitions is crude, and those within an ion's own shell, which colour many such crystals, are missing. Its magnetic order, with its orbitals, has less symmetry than the given structure, and so adds to any difference between polarisations. Domains, or warmth, would average that part out. r²SCAN misplaces the f levels of La, so the transitions from or to them are unreliable.", "The onsets share the error of HSE06's gap. In our one test on a magnet of a 4d or 5d metal HSE06's gap was about 2 eV wider than the measured one, and in 44 magnetic insulators of 3d metals it missed by 0.7 eV on average.", "The remaining notes are on the crystal's structure and ground state.", "r²SCAN can choose the wrong magnetic order, or give one to a crystal that really has none."], "caution": "Some of these results are doubtful; see the notes after them.", "values": {"refractive_index_at_long_wavelengths": 2.32, "electronic_permittivity": 5.36, "refractive_index_at_589_nm": 2.43, "abbe_number": 12, "onset_of_direct_absorption_at_1_per_μm_eV": 3.0, "onset_above_band_gap_eV": 0.23, "onset_of_direct_absorption_at_10_per_μm_eV": 3.21, "direct_absorption_at_589_nm_per_μm": 0, "efficiency_of_an_ideal_solar_cell_0.5_μm_thick_by_direct_absorption_percent": 4.3}, "structure": {"origin_choice": 2, "cell": {"a": 10.553}, "sites": [["La", "16c", 0, 0, 0], ["Tc", "16d", 0.5, 0.5, 0.5], ["O", "8a", 0.125, 0.125, 0.125], ["O", "48f", 0.4229, 0.125, 0.125]], "relaxed_in": "r²SCAN", "starting_structure": "a calculated one from the Alexandria database"}, "ground_state": {"method": "r²SCAN", "program": "dft", "energy_above_hull_meV_per_atom": 0, "magnetic_order": "antiferromagnetic"}, "notes_on_the_results": {"notes": ["Every transition is moved up by 1.35 eV, which makes the least direct gap 2.92 eV, as in HSE06. The band gap in HSE06 is 2.77 eV, and without phonons nothing is absorbed between the two.", "The transition across r²SCAN's least direct gap is weak: its Kane energy 2|p|²/m is 0.04 eV, as a mean over polarisations. The first transition at that point whose mean Kane energy is 1 eV or more lies 2.57 eV higher.", "The polarisations' onsets lie close together: their spread, from where one reaches 1 per μm to where all do, is 0.03 eV.", "Up to 10 eV, the mean ε₂, smoothed by 0.1 eV, has peaks of 4.3 at 3.9 eV, 5.9 at 5.9 eV and 6.3 at 8.2 eV.", "Sunlight (AM1.5G) offers 3.4 mA/cm² above the band gap of 2.77 eV, of which a film 500 nm thick on a mirror, with no reflection at its front, absorbs 1.9 by direct transitions. With only the radiative loss of a perfect absorber with that gap, a film's efficiency would be 4.3%.", "The order of its spins splits polarisations that the given structure makes alike, so the spread of the onsets is unsure, and the birefringence may owe something to that order.", "The remaining notes are on the crystal's structure and ground state.", "In its magnetic order, a distortion shifts atoms by up to 0.03 Å, which is averaged out in the structure that is given.", "Without a U, the gap in r²SCAN of a compound with moments on an open d shell can be several times too narrow."]}, "run_times": {"this_property": ["HSE06 single point with band energies (44 atoms, 18 k-points, bands at 6 k-points, spin-polarised): 73 s on 32 vCPUs (AMD EPYC).", "r²SCAN single point with independent-particle optics (44 atoms, 64 k-points, 452 bands, k·p interpolation between the k-points, spin-polarised): 2.4 min on 16 vCPUs (AMD EPYC).", "r²SCAN single point with independent-particle optics (44 atoms, 64 k-points, 1 k-point for the optics, 198 empty bands, spin-polarised): 53 s on 16 vCPUs (AMD EPYC).", "Together these used 91 vCPU-minutes."]}}